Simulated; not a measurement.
{"material": "amorphous SiO₂/largely crystalline HfO₂ with an oxide layer of 75% V and 25% Sn", "family": "dipole layers between amorphous silica and largely crystalline hafnia", "design": {"dopant": "Sn", "codopant": "V", "share": 75}, "added_cations_1e14_per_cm2": {"Sn": 1.81, "V": 5.44}, "method": "Learned potentials made this structure. NEP89 quenched the two films, and PET-MAD relaxed them, and then, with every mass set to 25 u, melted the middle of the stack at 5000 K, held it at 3200 K for 4.5 ps, cooled it to 1400 K in 9 ps and then to 100 K, and relaxed it. r²SCAN at 500 eV (PAW, Γ point, dipole correction) then relaxed it for up to 12 steps, towards 0.12 eV/Å. Atoms tagged 0 stayed where the potentials put them, and those tagged 2 moved as one body. The undoped stacks' and crystalline oxides' values were calculated beforehand in the DFT code, with the same PAW files. A threshold shift is the vacuum step of a blank, which is the same stack with a layer of HfO₂, less this stack's.", "check_against_measurements": "This method missed its check: for six elements, differences between mean shifts were 0.32 V off, where 0.25 was allowed and predicting no change gives 0.44. That supports a large change's direction, and not its size. The other quantities are unchecked. No measured shift was compared for Sn. No measured shift was compared for V.", "limits": "There is no silicon channel, gate metal or fixed charge, and the layer was put at the interface by hand. The potentials have no explicit long-range electrostatics. PET-MAD's energies favour large dipoles more than r²SCAN's do, so it probably exaggerates differences between layers. The slab's free faces can set its gap. The melt's height is fixed by an assumed volume for each oxide, which the added thickness mostly repeats.", "note": "This is one small glass. Its step scatters from glass to glass by 0.6 to 1.2 V, depending on the layer, so only the mean of many is a prediction. A state's shares are as the DFT code divides it among the atoms, and another division would give other shares.", "zero_of_the_shifts": "The blank only adds HfO₂ to HfO₂, which should shift nothing, yet its vacuum step lies 0.26 ± 0.05 V from that of the stack with no layer, for an unknown cause. So the zero of these shifts is unsure by about that much, and those from the blank were mostly more negative than the measured ones. This layer's mean shift is negative from the blank and positive from the stack with no layer, so the calculation doesn't show which way it moves a threshold.", "threshold_shift_of_all_cells_V": {"mean": -0.144, "standard_error": 0.078, "cells": 119, "mean_from_the_stack_with_no_layer": 0.134}, "r2SCAN": {"vacuum_step_hafnia_less_silica_eV": -1.322, "slab_gap_eV": 2.232, "highest_filled_state_shares": {"O": 0.95, "Si": 0.0, "Hf": 0.05, "V": 0.0, "Sn": 0.0}, "lowest_empty_state_shares": {"O": 0.27, "Si": 0.01, "Hf": 0.03, "V": 0.69, "Sn": 0.0}, "threshold_shift_V": -0.074, "largest_force_left_eV_per_angstrom": 0.117, "dopants": {"Sn": {"effective_coordination_number": 4.59, "oxygen_bond_angstrom": 2.005, "share_of_its_oxygens_on_Si": 0.5, "share_of_its_oxygens_on_Hf": 0.2}, "V": {"effective_coordination_number": 3.82, "oxygen_bond_angstrom": 1.723, "share_of_its_oxygens_on_Si": 0.13, "share_of_its_oxygens_on_Hf": 0.74}}, "Si_O_Si_bridges": 43, "oxygens_on_one_Si": 10, "O_O_bonds": 0}, "structure_from_the_learned_potentials": {"cell_angstrom": [10.5, 10.5, 30.0], "elements": "O O Si O Si O O O O O Si Si O O O O O O O Si O O Si O O O O O Si O O O O Si O Si O Si O O Si O O O Si O O O Si O Si Si Si Si Si O O O O O O O O O Si Si Si Si O Si O Si O O O Hf O O O O O O O Hf Hf O O O O O Hf Hf O O O O O O Hf Hf O O Hf O Hf O O Hf Hf O Hf Hf O O Hf O Hf O O Hf O O O O O O Hf O Hf O O Hf O O O Hf O Hf Hf O O Hf Hf O V O O V O O O O O O O O O O V O Sn Sn V O V O V O O O O", "tags": "111011001000011111000100110010101011101010011011010000000011000001111111212212121112222111212211112111111221122112221222212122221122111211222112111111111111111111111111111", "positions_angstrom": [[2.334, 3.744, 12.402], [10.192, 4.71, 9.563], [2.038, 0.605, 9.614], [2.556, 7.418, 8.788], [0.34, 1.01, 12.012], [7.274, 1.605, 13.616], [2.048, 0.667, 7.96], [3.734, 3.728, 6.027], [1.73, 9.53, 9.902], [0.396, 8.59, 7.743], [4.088, 7.032, 8.437], [5.14, 9.681, 6.908], [4.251, 5.845, 7.35], [1.531, 0.054, 12.79], [6.592, 8.038, 16.485], [7.558, 4.072, 12.604], [0.175, 7.346, 9.993], [0.698, 5.579, 11.819], [7.866, 5.01, 7.638], [4.957, 4.532, 6.711], [5.914, 10.472, 8.11], [8.19, 0.062, 9.361], [1.022, 4.642, 8.601], [4.654, 8.32, 7.647], [5.938, 1.512, 9.826], [6.464, 8.964, 10.344], [7.579, 8.41, 7.939], [7.849, 2.363, 8.377], [7.015, 2.562, 12.372], [9.134, 9.117, 5.866], [0.011, 2.299, 12.912], [1.551, 3.405, 7.689], [7.083, 4.364, 9.989], [1.189, 8.236, 9.091], [7.086, 9.194, 13.016], [10.13, 5.961, 10.635], [4.784, 8.13, 12.096], [7.139, 3.821, 8.457], [3.355, 6.032, 11.777], [9.204, 5.132, 5.495], [2.186, 4.995, 11.401], [6.347, 9.361, 5.833], [3.873, 10.435, 6.235], [2.198, 4.792, 9.762], [5.939, 9.243, 11.875], [7.524, 7.031, 5.752], [6.074, 5.948, 11.878], [0.852, 1.339, 10.485], [2.306, 0.413, 6.377], [3.404, 1.243, 10.265], [7.704, 5.474, 6.089], [7.001, 9.549, 8.933], [0.225, 5.644, 5.882], [2.143, 3.384, 6.147], [7.676, 8.526, 6.313], [5.615, 3.677, 7.928], [6.231, 4.824, 5.683], [2.024, 1.841, 5.644], [4.891, 6.701, 9.764], [7.997, 2.048, 11.148], [0.423, 7.21, 5.426], [0.58, 5.734, 7.476], [1.295, 9.807, 5.711], [1.266, 4.502, 5.318], [0.193, 8.676, 6.151], [4.756, 6.695, 11.377], [7.354, 5.13, 11.388], [7.553, 1.498, 9.712], [8.648, 6.095, 11.226], [6.318, 6.715, 15.516], [5.396, 2.632, 11.97], [4.852, 1.412, 10.998], [9.154, 6.824, 22.847], [10.101, 5.212, 19.87], [7.404, 9.576, 24.621], [5.656, 8.288, 24.241], [4.605, 0.335, 20.711], [2.158, 4.304, 22.658], [4.299, 5.672, 20.888], [3.908, 1.894, 24.68], [4.37, 2.837, 16.407], [0.625, 0.222, 16.943], [3.176, 7.523, 17.211], [9.16, 3.045, 24.246], [0.405, 0.46, 23.147], [5.662, 4.296, 22.661], [0.41, 1.894, 24.674], [5.021, 2.931, 19.363], [1.059, 5.03, 17.79], [9.823, 4.61, 14.616], [9.154, 8.288, 24.24], [8.782, 9.269, 20.559], [3.901, 9.578, 24.615], [7.405, 7.136, 24.668], [1.724, 2.579, 18.332], [10.343, 2.726, 20.088], [7.446, 5.417, 21.129], [2.278, 4.604, 20.027], [7.406, 5.705, 23.141], [5.776, 3.723, 17.458], [7.1, 2.688, 20.936], [9.505, 2.178, 17.63], [5.465, 8.949, 20.723], [9.135, 10.472, 19.011], [1.693, 8.834, 20.595], [3.903, 7.138, 24.667], [3.906, 4.333, 24.613], [0.288, 0.999, 19.01], [8.639, 3.908, 20.462], [0.401, 9.579, 24.612], [3.904, 5.707, 23.141], [2.633, 3.669, 16.711], [1.869, 9.887, 18.859], [7.41, 1.892, 24.682], [3.906, 0.46, 23.153], [0.407, 4.335, 24.609], [3.52, 6.446, 19.078], [5.66, 9.546, 22.663], [2.156, 6.826, 22.843], [5.66, 3.042, 24.248], [2.158, 1.574, 22.859], [4.089, 4.924, 17.891], [5.655, 6.82, 22.851], [0.492, 0.075, 20.937], [2.153, 9.55, 22.657], [9.158, 4.299, 22.658], [2.159, 3.046, 24.243], [5.659, 1.571, 22.866], [6.14, 1.282, 19.797], [7.236, 8.098, 20.863], [9.156, 1.575, 22.862], [7.407, 0.457, 23.154], [3.642, 8.187, 20.476], [10.335, 7.983, 20.428], [7.236, 4.29, 18.949], [2.155, 8.29, 24.237], [1.678, 7.134, 19.335], [5.775, 4.397, 20.556], [0.405, 5.709, 23.136], [7.41, 4.332, 24.616], [9.15, 9.55, 22.661], [10.302, 6.752, 18.594], [3.021, 7.072, 15.311], [0.406, 7.139, 24.663], [1.03, 4.0, 19.225], [1.806, 7.769, 13.667], [7.738, 3.366, 15.995], [8.503, 5.068, 15.585], [10.165, 9.352, 14.372], [6.379, 5.377, 16.415], [4.909, 6.942, 14.788], [7.702, 6.403, 14.67], [8.433, 7.801, 18.572], [7.327, 0.192, 21.079], [9.148, 5.735, 16.936], [6.773, 1.71, 17.8], [2.351, 5.211, 15.238], [6.236, 9.677, 18.837], [8.176, 1.826, 16.733], [2.351, 9.361, 15.506], [1.024, 3.698, 13.904], [8.42, 10.488, 13.701], [1.508, 9.373, 17.143], [5.619, 7.134, 18.906], [6.783, 8.139, 18.208], [5.105, 0.118, 11.923], [1.286, 9.332, 14.011], [1.585, 2.639, 15.412], [0.414, 8.11, 17.11], [9.541, 0.051, 12.071], [8.422, 0.483, 15.696]]}, "structure_after_r2SCAN": {"cell_angstrom": [10.5, 10.5, 30.0], "elements": "O O Si O Si O O O O O Si Si O O O O O O O Si O O Si O O O O O Si O O O O Si O Si O Si O O Si O O O Si O O O Si O Si Si Si Si Si O O O O O O O O O Si Si Si Si O Si O Si O O O Hf O O O O O O O Hf Hf O O O O O Hf Hf O O O O O O Hf Hf O O Hf O Hf O O Hf Hf O Hf Hf O O Hf O Hf O O Hf O O O O O O Hf O Hf O O Hf O O O Hf O Hf Hf O O Hf Hf O V O O V O O O O O O O O O O V O Sn Sn V O V O V O O O O", "tags": "111011001000011111000100110010101011101010011011010000000011000001111111212212121112222111212211112111111221122112221222212122221122111211222112111111111111111111111111111", "positions_angstrom": [[2.328, 3.566, 12.233], [10.215, 4.684, 9.58], [2.032, 0.597, 9.596], [2.556, 7.418, 8.788], [0.29, 0.945, 11.9], [7.268, 1.466, 13.54], [2.048, 0.667, 7.96], [3.734, 3.728, 6.027], [1.73, 9.525, 9.902], [0.396, 8.59, 7.743], [4.088, 7.032, 8.437], [5.14, 9.681, 6.908], [4.251, 5.845, 7.35], [1.491, 0.004, 12.65], [6.571, 7.862, 16.222], [7.518, 4.02, 12.631], [0.196, 7.325, 10.01], [0.78, 5.518, 11.804], [7.866, 5.01, 7.638], [4.957, 4.532, 6.711], [5.914, 10.472, 8.11], [8.182, 0.06, 9.364], [1.022, 4.642, 8.601], [4.654, 8.32, 7.647], [5.928, 1.499, 9.834], [6.438, 8.933, 10.312], [7.579, 8.41, 7.939], [7.849, 2.363, 8.377], [7.0, 2.504, 12.365], [9.134, 9.117, 5.866], [-0.071, 2.216, 12.806], [1.551, 3.405, 7.689], [7.102, 4.358, 9.997], [1.189, 8.236, 9.091], [7.03, 9.077, 12.958], [10.182, 5.931, 10.66], [4.708, 8.086, 12.02], [7.139, 3.821, 8.457], [3.451, 5.853, 11.799], [9.204, 5.132, 5.495], [2.244, 4.898, 11.344], [6.347, 9.361, 5.833], [3.873, 10.435, 6.235], [2.236, 4.808, 9.708], [5.879, 9.187, 11.828], [7.524, 7.031, 5.752], [6.146, 5.98, 11.861], [0.809, 1.333, 10.395], [2.306, 0.413, 6.377], [3.386, 1.238, 10.259], [7.704, 5.474, 6.089], [7.001, 9.549, 8.933], [0.225, 5.644, 5.882], [2.143, 3.384, 6.147], [7.676, 8.526, 6.313], [5.615, 3.677, 7.928], [6.231, 4.824, 5.683], [2.024, 1.841, 5.644], [4.89, 6.642, 9.748], [7.996, 2.048, 11.132], [0.423, 7.21, 5.426], [0.58, 5.734, 7.476], [1.295, 9.807, 5.711], [1.266, 4.502, 5.318], [0.193, 8.676, 6.151], [4.78, 6.626, 11.358], [7.395, 5.094, 11.409], [7.542, 1.496, 9.704], [8.716, 6.024, 11.288], [6.316, 6.558, 15.231], [5.381, 2.587, 11.98], [4.83, 1.386, 10.997], [9.107, 6.538, 22.542], [10.058, 4.962, 19.536], [7.358, 9.291, 24.315], [5.61, 8.002, 23.936], [4.56, 0.081, 20.401], [2.112, 4.018, 22.352], [4.277, 5.419, 20.582], [3.861, 1.608, 24.374], [4.384, 2.624, 16.106], [0.641, -0.01, 16.692], [3.138, 7.341, 16.935], [9.114, 2.759, 23.94], [0.359, 0.174, 22.841], [5.615, 4.01, 22.355], [0.363, 1.608, 24.369], [5.0, 2.669, 19.03], [1.063, 4.796, 17.495], [9.833, 4.532, 14.379], [9.108, 8.003, 23.934], [8.769, 9.051, 20.235], [3.855, 9.292, 24.31], [7.359, 6.85, 24.362], [1.753, 2.352, 18.062], [10.36, 2.492, 19.825], [7.4, 5.145, 20.828], [2.237, 4.383, 19.746], [7.359, 5.419, 22.836], [5.805, 3.511, 17.133], [7.081, 2.419, 20.602], [9.551, 2.033, 17.394], [5.445, 8.707, 20.412], [9.138, 10.292, 18.716], [1.664, 8.57, 20.316], [3.856, 6.852, 24.362], [3.859, 4.048, 24.308], [0.316, 0.768, 18.734], [8.61, 3.66, 20.154], [0.355, 9.294, 24.306], [3.858, 5.421, 22.836], [2.66, 3.459, 16.456], [1.875, 9.639, 18.598], [7.363, 1.606, 24.377], [3.86, 0.174, 22.848], [0.361, 4.049, 24.303], [3.503, 6.227, 18.795], [5.613, 9.261, 22.357], [2.11, 6.541, 22.538], [5.614, 2.756, 23.942], [2.112, 1.288, 22.554], [4.132, 4.72, 17.612], [5.609, 6.535, 22.545], [0.459, -0.189, 20.651], [2.107, 9.264, 22.352], [9.112, 4.013, 22.352], [2.112, 2.76, 23.938], [5.612, 1.285, 22.56], [6.098, 1.029, 19.472], [7.217, 7.851, 20.466], [9.11, 1.289, 22.556], [7.361, 0.171, 22.849], [3.617, 7.937, 20.189], [10.297, 7.728, 20.152], [7.199, 4.073, 18.64], [2.108, 8.004, 23.931], [1.654, 6.888, 19.059], [5.736, 4.127, 20.246], [0.358, 5.423, 22.83], [7.364, 4.047, 24.31], [9.103, 9.264, 22.355], [10.284, 6.532, 18.313], [3.005, 6.907, 15.03], [0.36, 6.853, 24.358], [1.011, 3.761, 18.924], [1.823, 7.633, 13.373], [7.789, 3.197, 15.738], [8.481, 4.93, 15.32], [10.163, 9.142, 14.127], [6.398, 5.182, 16.071], [4.896, 6.766, 14.524], [7.729, 6.314, 14.421], [8.457, 7.644, 18.254], [7.26, -0.091, 20.772], [9.11, 5.548, 16.7], [6.813, 1.51, 17.504], [2.339, 5.029, 14.978], [6.207, 9.479, 18.515], [8.234, 1.665, 16.483], [2.363, 9.148, 15.246], [1.026, 3.588, 13.738], [8.422, 10.341, 13.544], [1.524, 9.121, 16.886], [5.59, 6.937, 18.601], [6.783, 7.938, 17.938], [5.069, 0.07, 11.892], [1.282, 9.177, 13.77], [1.555, 2.453, 15.202], [0.419, 7.867, 16.811], [9.504, -0.036, 11.905], [8.519, 0.28, 15.516]]}, "run_times": ["melt and quench of 2 cells with the learned potential PET-MAD, 64 runs (171 atoms): 2,137 to 6,844 s each on 4 vCPUs (AMD EPYC, Intel Xeon).", "r²SCAN relaxation, 128 runs (171 atoms): 112 to 1,856 s each on 16 vCPUs (AMD EPYC, Intel Xeon).", "HSE06 single point, 4 runs (171 atoms): 634 to 1,281 s each on 16 vCPUs (AMD EPYC, Intel Xeon)."]}